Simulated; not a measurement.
{"formula": "Zr3TiRh4", "space_group": "P4/mmm", "property": "plasma frequency and Fermi velocity", "method": {"name": "r²SCAN", "program": "The DFT code and BoltzTraP2 26.3.1", "known_error": "In our tests on 28 metals, its plasma frequencies missed the measured ones by 13% in the median and were mostly too high, most of all in the magnets Fe and FeSn, at 1.7 and 2.6 times the measured."}, "notes": ["BoltzTraP2 interpolated the bands from 13689 irreducible k-points. The sums over the Fermi surface are at 300 K, without spin–orbit coupling. The plasma frequency is Drude's, unscreened. All electrons are taken to have one mean free path λ, which isn't calculated. Correlations that make electrons heavier are left out."], "values": {"plasma_frequency_eV": 4.41, "rms_fermi_velocity_1e5_m_per_s": 3.19, "resistivity_times_mean_free_path_1e-16_ohm_m2": 9.29, "lowest_plasma_frequency_eV": 4.2, "highest_plasma_frequency_eV": 4.52, "resistivity_times_mean_free_path_along_best_axis_1e-16_ohm_m2": 8.97, "resistivity_times_mean_free_path_along_worst_axis_1e-16_ohm_m2": 10.0}, "structure": {"cell": {"a": 3.098, "c": 14.041}, "sites": [["Zr", "1a", 0, 0, 0], ["Zr", "2g", 0, 0, 0.2568], ["Ti", "1b", 0, 0, 0.5], ["Rh", "2h", 0.5, 0.5, 0.1239], ["Rh", "2h", 0.5, 0.5, 0.3938]], "relaxed_in": "r²SCAN", "starting_structure": "a calculated one from the Alexandria database"}, "ground_state": {"method": "r²SCAN", "program": "dft", "energy_above_hull_meV_per_atom": 96, "magnetic_order": "none"}, "notes_on_the_results": {"notes": ["The plasma frequency is 4.52 eV in the ab plane and 4.20 along c, with a root mean square of 4.41. On their own k-mesh, these sums have 1.23 states per eV and atom at the Fermi level.", "The resistivity times λ is 8.97 × 10⁻¹⁶ Ω m² in the ab plane and 10.0 along c, with a harmonic mean of 9.29."]}, "run_times": {"this_property": ["r²SCAN single point with band energies, 2 runs (8 atoms, 324 k-points): 11 s (bands at 77 k-points) and 34 s (bands at 156 k-points) on 4 vCPUs (AMD EPYC).", "r²SCAN single point with band energies, 27 runs (8 atoms, 324 k-points): from 6 s (bands at 320 k-points) to 25 s (bands at 1,245 k-points) on 16 vCPUs, summing to 6.5 min.", "BoltzTraP2, band interpolation and Boltzmann transport, 5 runs (8 atoms, 9 bands): from 7 s (156 irreducible k-points) to 43 s (2,420 irreducible k-points) on 4 vCPUs, summing to 81 s.", "BoltzTraP2, band interpolation and Boltzmann transport, 2 runs (8 atoms, 9 bands): 3.4 min (6,510 irreducible k-points) and 19 min (13,689 irreducible k-points) on 32 vCPUs (Intel Xeon).", "Together these used 14 vCPU-hours."]}}